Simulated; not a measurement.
{"material": "amorphous Hf₆₃Si₂₅La₁₂ oxide", "family": "amorphous high-κ oxides", "design": {"base": "Hf", "second": "Si", "second_percent": 25, "third": "La", "third_percent": 12, "fourth": null, "fourth_percent": 0, "nitrogen": 0}, "nominal_atomic_percent": {"Hf": 21.43, "La": 4.08, "O": 65.99, "Si": 8.5}, "method": "One cell of this glass, which learned potentials quenched from the melt and DFT then relaxed. One cell's values scatter about the glass's. Springs kept the hot anions from pairing. So fast a quench leaves more disorder than a real glass has, and the composition may really crystallise or unmix. VASP then calculated the cells in r²SCAN+rVV10 at one k-point, without spin. A cell counts as relaxed if no force is over 0.15 eV/Å. A learned potential proposes how the ions follow a strain or a field, and directions in which it slides are pinned. That can leave one cell's modulus a fifth too high. The moduli are Voigt's averages, an upper bound. Neighbours are counted within 1.32 times the cation's usual distance to its three nearest anions, and their means are over the cations. The mean bond length averages each kind of bond's median. The formation energy is from the elements' crystals and molecules, whose runs had their own cutoff and k-meshes, with no correction. The electrons' responses are plain r²SCAN's. The spectrum is of independent electrons on a finer mesh, with the empty bands raised by HSE06's shift. Tauc's line is fitted where α is 30,000 to 200,000 per cm, and no gap is given where it ends well below the cells' lowest transitions. The index is at 633 nm, from ε∞ in a finite field, with that spectrum's dispersion.", "check_against_measurements": {"summary": "Against measurements on dense films and bulk glasses of oxides and oxynitrides, this method's mean error, and its root-mean-square error in a change, were: density 1% low and 5% (45 cases); Young's modulus 18% low and 21% (29 cases); index 1% high and 3% (34 cases); dielectric constant κ 3% low and 37% (76 cases); Tauc gap 13% low and 23% (31 cases, and 1 with no value). Over amorphous materials of all sorts, they were 1% high and 2% for 50 bond lengths, and 1% high and 13% for 53 coordination numbers. No formation energy or thermal conductivity was compared.", "properties": {"density": {"bar": "met", "least_change_taken_as_resolved": "12%"}, "Young's modulus": {"bar": "missed, with an error in a change of 21% (23% among films), against a bar of 11% and 64% for predicting no change", "least_change_taken_as_resolved": "26%"}, "refractive index": {"bar": "missed, with an error in a change of 4.1% among films, against a bar of 3.5% and 19% for predicting no change", "least_change_taken_as_resolved": "7%"}, "dielectric constant κ": {"bar": "missed, with an error in a change of 37% (45% among films), against a bar of 15% and 90% for predicting no change", "least_change_taken_as_resolved": "57%"}, "Tauc gap": {"bar": "missed, with an error in a change of 23%, against a bar of 9% and 39% for predicting no change", "least_change_taken_as_resolved": "26%"}, "mean bond length": {"bar": "missed, with an error in a change of 2.7% among films, against a bar of 2% and 22% for predicting no change", "least_change_taken_as_resolved": "4%"}, "mean coordination number": {"bar": "missed, with an error in a change of 13% (15% among films), against a bar of 10% and 69% for predicting no change", "least_change_taken_as_resolved": "17%"}}}, "atoms_in_the_cell": {"Hf": 21, "La": 4, "O": 66, "Si": 9}, "density_g_per_cm3": 7.521, "youngs_modulus_gpa": 117.614, "mean_coordination": 6.235, "mean_bond_length_angstrom": 2.12, "formation_energy_ev_per_atom": -3.516, "bulk_modulus_gpa": 98.847, "shear_modulus_gpa": 45.177, "failures": [], "structure_from_the_learned_potential": {"cubic_cell_side_angstrom": 10.765, "positions_angstrom": {"Hf": [[5.261, 6.923, 2.871], [7.83, 4.526, 5.0], [9.595, 10.763, 5.953], [3.453, 3.039, 5.16], [1.416, 7.486, 1.322], [10.674, 9.791, 2.875], [5.159, 8.483, 6.962], [2.249, 1.976, 1.922], [8.496, 6.9, 2.323], [0.298, 4.344, 3.316], [2.424, 7.116, 4.692], [10.142, 1.9, 0.339], [6.979, 9.728, 3.746], [6.113, 6.083, 9.824], [1.39, 10.333, 9.726], [8.398, 7.567, 5.554], [3.446, 10.003, 3.901], [3.548, 5.225, 0.951], [7.011, 2.87, 10.508], [8.72, 1.853, 3.174], [7.126, 8.829, 10.745]], "La": [[6.352, 1.519, 6.793], [9.405, 4.361, 8.085], [2.499, 6.217, 8.472], [3.515, 2.423, 9.206]], "O": [[7.823, 10.512, 10.082], [2.994, 0.994, 4.886], [1.739, 1.065, 8.198], [5.268, 9.371, 10.745], [4.578, 6.747, 4.85], [10.387, 1.084, 4.308], [7.706, 8.938, 1.914], [0.039, 6.605, 10.704], [7.119, 3.132, 3.584], [8.41, 2.519, 1.224], [8.269, 0.101, 7.554], [5.33, 10.205, 8.046], [3.374, 10.755, 9.806], [3.168, 3.242, 0.715], [5.043, 8.961, 3.069], [4.3, 4.96, 9.703], [1.37, 1.311, 0.217], [3.763, 8.985, 5.613], [3.176, 4.984, 5.967], [4.829, 2.662, 3.517], [1.412, 2.412, 5.783], [7.953, 0.677, 4.802], [1.33, 5.112, 1.499], [4.967, 6.36, 7.339], [0.86, 10.474, 5.781], [10.649, 6.363, 7.846], [2.626, 6.736, 10.662], [10.308, 7.879, 2.252], [4.21, 2.475, 6.89], [1.598, 7.554, 6.463], [3.117, 6.908, 2.475], [9.205, 9.324, 4.278], [9.656, 5.159, 1.872], [7.921, 3.289, 6.553], [5.228, 6.514, 0.85], [3.825, 8.35, 8.648], [8.665, 2.109, 9.402], [6.579, 7.788, 8.963], [5.363, 0.267, 4.468], [4.482, 4.916, 2.838], [2.104, 3.269, 3.525], [7.871, 5.978, 6.543], [7.12, 7.614, 3.827], [9.493, 3.506, 4.246], [9.678, 0.367, 1.827], [10.238, 0.261, 9.626], [1.077, 5.85, 4.257], [5.861, 3.549, 1.205], [6.735, 0.742, 2.443], [1.776, 8.687, 3.603], [0.887, 8.728, 8.633], [9.094, 6.153, 4.273], [6.824, 5.414, 2.94], [7.375, 4.563, 9.534], [6.83, 8.935, 5.862], [5.662, 4.381, 5.426], [9.782, 8.636, 6.696], [0.196, 2.644, 2.06], [1.563, 0.331, 3.184], [10.164, 1.721, 7.121], [1.242, 9.388, 0.814], [3.961, 0.671, 2.271], [7.702, 6.836, 0.403], [5.807, 2.01, 9.231], [10.407, 3.896, 10.394], [1.176, 3.618, 8.077]], "Si": [[0.921, 2.185, 7.364], [4.48, 9.672, 9.374], [1.28, 0.959, 4.818], [4.72, 5.549, 5.959], [5.881, 3.977, 2.781], [0.28, 7.866, 7.404], [10.681, 5.161, 0.584], [8.745, 0.502, 9.025], [5.306, 1.154, 3.072]]}}, "structure_relaxed_by_dft": {"cubic_cell_side_angstrom": 10.741, "positions_angstrom": {"Hf": [[5.279, 6.903, 2.897], [7.799, 4.522, 4.947], [9.572, 0.029, 5.933], [3.454, 3.084, 5.12], [1.486, 7.479, 1.428], [10.658, 9.754, 2.852], [5.194, 8.378, 6.933], [2.222, 1.961, 1.945], [8.487, 6.888, 2.254], [0.275, 4.379, 3.311], [2.478, 7.081, 4.746], [10.113, 1.907, 0.338], [6.979, 9.704, 3.713], [6.032, 6.076, 9.74], [1.365, 10.306, 9.738], [8.412, 7.554, 5.497], [3.429, 9.971, 3.914], [3.579, 5.187, 0.995], [6.974, 2.854, 10.481], [8.721, 1.859, 3.157], [7.116, 8.812, 10.693]], "La": [[6.291, 1.498, 6.739], [9.316, 4.341, 8.046], [2.339, 6.217, 8.589], [3.49, 2.416, 9.203]], "O": [[7.746, 10.54, 10.053], [3.001, 1.02, 4.851], [1.694, 1.082, 8.215], [5.242, 9.304, 10.698], [4.716, 6.768, 4.952], [10.373, 1.122, 4.309], [7.724, 8.918, 1.879], [0.181, 6.579, 10.609], [7.085, 3.081, 3.582], [8.377, 2.535, 1.219], [8.245, 0.135, 7.522], [5.297, 10.133, 7.979], [3.349, 10.686, 9.746], [3.16, 3.213, 0.75], [5.041, 8.931, 3.083], [4.225, 4.937, 9.71], [1.359, 1.303, 0.233], [3.736, 8.933, 5.604], [3.164, 5.055, 5.914], [4.794, 2.632, 3.469], [1.429, 2.431, 5.789], [7.945, 0.673, 4.76], [1.367, 5.108, 1.517], [5.025, 6.249, 7.422], [0.858, 10.468, 5.772], [10.522, 6.379, 7.803], [2.716, 6.787, 0.005], [10.296, 7.838, 2.223], [4.16, 2.488, 6.863], [1.566, 7.532, 6.466], [3.175, 6.882, 2.565], [9.19, 9.302, 4.254], [9.659, 5.172, 1.817], [7.87, 3.281, 6.516], [5.267, 6.455, 0.876], [3.828, 8.253, 8.608], [8.644, 2.133, 9.387], [6.579, 7.79, 8.891], [5.357, 0.266, 4.441], [4.475, 4.896, 2.902], [2.066, 3.272, 3.533], [7.791, 5.975, 6.467], [7.145, 7.595, 3.778], [9.457, 3.514, 4.23], [9.662, 0.379, 1.829], [10.185, 0.244, 9.613], [1.087, 5.879, 4.231], [5.814, 3.565, 1.192], [6.71, 0.72, 2.386], [1.772, 8.635, 3.574], [0.876, 8.688, 8.642], [9.094, 6.122, 4.227], [6.824, 5.368, 2.968], [7.296, 4.553, 9.493], [6.826, 8.901, 5.817], [5.602, 4.299, 5.4], [9.749, 8.669, 6.674], [0.171, 2.658, 2.064], [1.551, 0.324, 3.189], [10.133, 1.793, 7.122], [1.238, 9.374, 0.857], [3.931, 0.632, 2.244], [7.704, 6.828, 0.346], [5.777, 1.986, 9.202], [10.415, 3.883, 10.357], [1.226, 3.664, 8.076]], "Si": [[0.925, 2.229, 7.369], [4.456, 9.603, 9.317], [1.282, 0.989, 4.816], [4.75, 5.509, 6.009], [5.863, 3.942, 2.787], [0.245, 7.875, 7.386], [10.716, 5.16, 0.554], [8.703, 0.524, 9.001], [5.283, 1.126, 3.025]]}}, "run_times": ["melt and quench on the learned potential PET-MAD-S 1.6 (with VASP's single points, to correct its pressure), 6 runs (97 to 103 atoms): 9,818 to 14,248 s each on 4 vCPUs (AMD EPYC).", "r²SCAN+rVV10 relaxation in VASP, 6 runs (97 to 103 atoms): 316 to 1,368 s each on 16 vCPUs (AMD EPYC, Intel Xeon).", "r²SCAN response to a field in VASP, 4 runs (97 to 103 atoms): 1,852 to 3,188 s each on 16 vCPUs (AMD EPYC, Intel Xeon).", "r²SCAN+rVV10 force constants in VASP, 4 runs (97 to 103 atoms): 749 to 930 s each on 16 vCPUs (AMD EPYC, Intel Xeon).", "r²SCAN+rVV10 elastic constants in VASP, 6 runs (97 to 103 atoms): 1,078 to 3,733 s each on 16 vCPUs (AMD EPYC, Intel Xeon).", "HSE06 levels in VASP, 4 runs (97 to 103 atoms): 248 to 325 s each on 16 vCPUs (AMD EPYC, Intel Xeon).", "r²SCAN optical spectrum in VASP, 4 runs (97 to 103 atoms): 629 to 1,526 s each on 16 vCPUs (AMD EPYC, Intel Xeon)."]}